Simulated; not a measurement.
{"formula": "Ca2IBr3", "space_group": "R-3m", "property": "band gap", "method": {"name": "HSE06, without phonons or spin–orbit coupling, but for the values that name the coupling", "program": "dft"}, "notes": ["The change that spin–orbit coupling makes to the gap is from HSE06 made self-consistent with it."], "structure": {"cell": {"a": 8.568, "c": 19.623}, "sites": [["Ca", "3a", 0, 0, 0], ["Ca", "9e", 0.5, 0, 0], ["I", "6c", 0, 0, 0.2376], ["Br", "18h", 0.1651, 0.8349, 0.5892]], "relaxed_in": "r²SCAN+rVV10", "starting_structure": "a calculated one from the Alexandria database"}, "values": {"band_gap_eV": 5.1, "gap_type": "direct", "valence_top_at": "Γ", "conduction_bottom_at": "Γ", "least_direct_gap_eV": 5.1, "band_gap_with_spin_orbit_eV": 4.88, "least_direct_gap_with_spin_orbit_eV": 4.88}, "ground_state": {"method": "r²SCAN+rVV10", "program": "dft", "energy_above_hull_meV_per_atom": 6, "band_gap_eV": 4.37, "band_gap_with_spin_orbit_eV": 4.17, "magnetic_order": "none"}, "notes_on_the_results": {"on_the_method": {"known_error": "In our tests on ten ionic halides to which it gave 4 to 6 eV, HSE06 was 1.1 to 2.6 eV narrower than the measured band gap."}}, "run_times": {"this_property": ["HSE06 single point with band energies (12 atoms, 16 k-points, bands at 2 k-points): 36 s on 16 vCPUs (Intel Xeon).", "HSE06 single point (12 atoms, 2×2×2 k-mesh): 9 s on 16 vCPUs (Intel Xeon).", "HSE06+SOC single point (12 atoms, 2×2×2 k-mesh): 42 s on 16 vCPUs (Intel Xeon).", "Together these used 23 vCPU-minutes."]}}